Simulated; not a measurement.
{"formula": "Li2EuGeS4", "space_group": "I-42m", "property": "the f ion's valence, multiplet and levels, and the gap that they leave", "method": {"name": "the Hubbard-I limit, starting from the crystal as relaxed in r²SCAN", "program": "Elk 10.2.4; Quantum ESPRESSO 7.5 for the free ion's tabulated level and orbital", "run_in": "PBEsol", "as_run": ["Hubbard-I limit, from all-electron PBEsol without spin in Elk, with Eu's 4f electrons held in its core. The model omits their mixing with the bands, and their crystal field. The count is changed on every Eu at once, so a dilute one's levels may differ."], "by_quantity": ["band gap: PBEsol with Hubbard-I f levels; probably, if the other bands' is wider than in PBEsol", "effective moment of the f ion: the free ion's multiplets, at 300 K", "valence of the f ion: Hubbard-I limit"], "in_general": "All-electron PBEsol holds the f electrons in the core. Half an electron more or fewer gives the energy to gain or lose one. The free ion's multiplets are added, scaled to the lanthanides' measured spectra and ionisation energies (NIST). Mixing, crystal field and relaxation are left out. The loss energy is within 0.4 eV of EuO's and Ce₂O₃'s measured gaps, the gain energy 1 eV under Eu₂O₃'s (arXiv:1203.6771, cond-mat/0503667). Elk gives the crystal's levels, Quantum ESPRESSO the free ion's level and orbital, and TRIQS its multiplets. Our own scripts integrate the orbital's repulsion, add these up and choose the valence.", "caveats": ["The f level, and any gap that it sets, moves by about 0.3 eV with the size of the sphere in which the f electrons are held."]}, "notes": ["Hubbard-I limit, from all-electron PBEsol without spin in Elk, with Eu's 4f electrons held in its core. The model omits their mixing with the bands, and their crystal field. The count is changed on every Eu at once, so a dilute one's levels may differ.", "The free ion's ground multiplet is ⁸S7/2, with g = 1.99 and a saturated moment of 7.0 μB, and the next lies 3.2 eV higher. Its effective moment at 300 K is 7.9 μB."], "structure": {"cell": {"a": 6.539, "c": 7.691}, "sites": [["Li", "4d", 0, 0.5, 0.25], ["Eu", "2a", 0, 0, 0], ["Ge", "2b", 0, 0, 0.5], ["S", "8i", 0.1973, 0.1973, 0.336]], "relaxed_in": "r²SCAN", "starting_structure": "a measured one from the Crystallography Open Database"}, "values": {"f_ion's_valence_in_the_Hubbard-I_limit": 2, "energy_to_lift_an_f_electron_into_the_empty_bands_in_the_Hubbard-I_limit_in_eV": 2.5, "energy_to_bring_an_electron_from_the_filled_bands_into_the_f_shell_in_the_Hubbard-I_limit_in_eV": null, "gap_in_the_Hubbard-I_limit_where_it_is_zero_or_a_4f_level_sets_it_in_eV": "2.5 (probably, if the other bands' is wider than in PBEsol)", "PBEsol_gap_of_the_bands_other_than_f_at_the_valence_in_the_Hubbard-I_limit_in_eV": 1.9, "free_f_ion's_effective_moment_at_300_K_in_μB": 7.9}, "notes_on_the_results": {"notes": ["Eu is divalent here, with seven 4f electrons. For each Eu, it would cost 2.5 eV to lift one into the empty bands. The cost of adding one to a divalent ion is too high to be calculated.", "With divalent Eu, the other bands have a gap of 1.9 eV, which PBEsol usually makes 1 to 2 eV too small. Since the other bands' true gap is wider, the smallest is probably that from 4f to the empty bands, here 2.5 eV."], "on_the_method": {"caveats": ["Since the other bands' true gap is wider, the smallest is probably that from 4f to the empty bands, here 2.5 eV."]}}, "run_times": {"this_calculation": ["Elk, PBEsol all-electron ground state with f electrons in the core, 2 runs (8 atoms): 39 to 57 s each on 16 vCPUs (AMD EPYC)."]}}